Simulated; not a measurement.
{"formula": "Ba4Sn3O10", "space_group": "I4/mmm", "property": "point defect", "of": {"defect": "interstitial Ba"}, "method": {"name": "HSE06 supercell at one k-point, with the atoms held where r²SCAN left them after a search in PBEsol, and corrected for its size", "program": "VASP 6.6.1, with our DFT code for the band gap and the permittivities, and pydefect 0.10.1 for the correction", "known_error": "This sort of defect wasn't checked systematically, but donors' levels deeper than 0.1 eV were 0.3 eV from measured ones on average, and anion vacancies' 0.5 eV."}, "notes": ["Charges from +2 to 0 were calculated, in a supercell of 85 atoms whose images lie 9.3 Å apart. There, at one mean-value k-point, away from Γ, VASP relaxed six defect structures with PBEsol, and then, with r²SCAN, the best at each charge that the defect held. A relaxation stops, often at its first step in the second functional, once it is predicted to gain under 4 meV more in the first or 8 meV in the second, and that gain is counted. One that runs out of steps may have up to 50 meV left. The size correction (after Kumagai and Oba) uses a static permittivity of 14.9 to 18.6 by axis.", "Only its likeliest places were calculated, so a lower one may have been missed. Only the nearest neighbours are listed, so longer bonds may be left out.", "The remaining notes are on the crystal's structure and ground state.", "The gap of an oxide of Zn, Cd, In or tetravalent Sn in r²SCAN is often half the real one."], "caution": "Some of these results are doubtful; see the notes after them.", "structure": {"cell": {"a": 4.143, "c": 29.83}, "sites": [["Ba", "4e", 0, 0, 0.2969], ["Ba", "4e", 0, 0, 0.4313], ["Sn", "2a", 0, 0, 0], ["Sn", "4e", 0, 0, 0.1387], ["O", "4c", 0, 0.5, 0], ["O", "4e", 0, 0, 0.0692], ["O", "4e", 0, 0, 0.2078], ["O", "8g", 0, 0.5, 0.1379]], "relaxed_in": "r²SCAN", "starting_structure": "a calculated one from the Alexandria database"}, "values": {"host_band_gap_eV": 3.13, "stable_charges": [2, 1, 0], "further_charges_may_be_stable": true, "transition_levels": [{"charges": "+2/+1", "above_valence_band_eV": 3.06, "below_conduction_band_eV": 0.06, "kind": "shallow donor"}, {"charges": "+1/0", "above_valence_band_eV": 3.11, "below_conduction_band_eV": 0.01, "kind": "shallow donor"}]}, "ground_state": {"method": "r²SCAN", "program": "our DFT code", "energy_above_hull_meV_per_atom": 0, "magnetic_order": "none"}, "notes_on_the_results": {"notes": ["VASP then ran HSE06 on two of the defect's structures and on the perfect cell, with the atoms held. Those are the states that were stable in r²SCAN or might become so, and the hybrid hasn't tested any other charge. The valence-band top is the perfect cell's highest level, moved by r²SCAN's step from its k-point to the true top, and the gap of 3.1 eV is HSE06's by our DFT code. These values leave out spin–orbit coupling, which hardly changes the ground state's gap.", "As the Fermi level rises through the gap, the defect's charge goes from +2 to +1, then 0. (+2/+1) is shallow: no deeper state of its electron was found, and a hydrogen-like model with a calculated band mass of 0.34 free-electron masses binds it by roughly 0.062 eV. (+1/0) is shallow: no deeper state of its electron was found, and a hydrogen-like model with a calculated band mass of 0.34 free-electron masses binds it by roughly 0.015 eV. No negative state was found to be stable in the gap.", "Counting from the valence-band top, the study from r²SCAN's energies, in the same gap, has (+2/+1) shallow, about 0.062 eV from the conduction-band bottom by a hydrogen-like model; (+1/0) shallow, about 0.015 eV from the conduction-band bottom by a hydrogen-like model.", "At a charge of +2, it has 6 O at 2.54 to 2.94 Å and 4 Ba at 3.00 Å.", "In HSE06 some of the charge is in a band at a charge of +1, so that state is left out.", "No run was made at a negative charge, since the search stops where PBEsol shows no level of the defect's own for more electrons, so such a state isn't ruled out.", "These further numbers aren't settled. A state at a charge of +1 isn't counted, since some of the charge is in a band. If it is counted, then by HSE06's own states, at +2 and +1, (+2/+1) lies 0.51 eV inside the conduction band. The energy of so spread an electron depends on the cell. At its one k-point, the perfect crystal's lowest empty level lies 0.75 eV above the conduction-band bottom, and the electron gains up to 0.10 eV by exchange with itself.", "A shallow level's depth isn't the hybrid's own, since the model takes its mass and permittivity from the study in r²SCAN. HSE06 often makes so wide a gap too narrow, by a few tenths of an eV or, in the widest, by over 2 eV, so levels may lie further from one edge or both than is given, and one just inside the true gap may be missed."]}, "run_times": {"this_property": ["Our DFT code, r²SCAN single point (17 atoms, 49 k-points): 8 s on 4 vCPUs (AMD EPYC).", "Our DFT code, HSE06 single point with band energies (17 atoms, 49 k-points, bands at 2 k-points): 71 s on 16 vCPUs (AMD EPYC).", "Our DFT code, r²SCAN single point with band energies (17 atoms, 81 k-points, bands at 4 k-points): 13 s on 4 vCPUs (AMD EPYC).", "Our DFT code, r²SCAN DFPT Γ-point phonons, permittivity and Born charges with their ground state (17 atoms, 81 k-points, further k-points of its own for the field's response): 46 s on 16 vCPUs (AMD EPYC).", "pydefect, finite-size charge corrections, 8 runs: 2 to 3 s each on 4 vCPUs (AMD EPYC), summing to 19 s.", "Its runs, timed or not, include those on the perfect crystal, and the semilocal search for the defect's structures."]}}